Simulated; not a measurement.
{"formula": "TlBr", "space_group": "Pm-3m", "property": "sound speeds, the Debye temperature, and rough estimates of the thermal conductivity", "method": {"name": "Christoffel's equation for sound, starting from the crystal as relaxed in RPBE", "program": "dft", "run_in": "RPBE", "by_quantity": ["Debye temperature, longitudinal speed of sound, transverse speed of sound: RPBE, from the elastic constants"], "in_general": "The elastic constants, from strained cells in the ground state's own method, give the speeds and the Debye temperature. Cahill's model gives the conductivity of a glass, and Slack's formula a rough one for the crystal, with no scattering calculated and the anharmonicity guessed from Poisson's ratio. In our test on 51 measured crystals, with r²SCAN's elastic constants, Slack's was typically off by a factor of 2.6, either way. The ground state's own program gives the stresses. Our own scripts fit the elastic constants to them, and apply the published formulas."}, "values": {"longitudinal_sound_speed_of_a_polycrystal_in_km/s": 1.68, "shear_sound_speed_of_a_polycrystal_in_km/s": 0.76, "Debye_mean_of_the_sound_speeds_in_km/s": 0.75, "highest_sound_speed_in_any_direction_in_km/s": 2.11, "lowest_sound_speed_in_any_direction_in_km/s": 0.45, "acoustic_impedance_of_a_polycrystal_in_MRayl": 10.7, "Debye_temperature_from_the_elastic_constants_in_K": 67, "least_lattice_thermal_conductivity_at_300_K_by_Cahill's_model_in_W/(m_K)": 0.16, "lattice_thermal_conductivity_at_300_K_by_Slack's_formula_in_W/(m_K)": 0.2}, "structure": {"cell": {"a": 4.203}, "sites": [["Tl", "1a", 0, 0, 0], ["Br", "1b", 0.5, 0.5, 0.5]], "relaxed_in": "RPBE", "starting_structure": "a measured one from the Crystallography Open Database"}, "notes_on_the_results": {"notes": ["Sound, from the elastic constants by the DFT code's RPBE: in a polycrystal 1.68 km/s lengthwise and 0.76 in shear, from a bulk modulus of 12.9 GPa, a shear modulus of 3.7 GPa and a density of 6.36 g/cm³. Its acoustic impedance is 10.7 MRayl.", "The three waves' speeds in km/s are 2.11, 0.45 and 0.45 along a. Over all directions they range from 0.45 to 2.11.", "Debye temperature: 67 K, from a mean speed of 0.75 km/s, which is over the single crystal's directions and weights the slowest waves most.", "Cahill's model gives 0.16 W/(m K) at 300 K for the conductivity that its lattice would have as a glass, which is roughly the least that it could have.", "Slack's formula gives 0.17 W/(m K) at 300 K, for 2 atoms in the primitive cell and a Grüneisen parameter of 2.30, which is only guessed from Poisson's ratio, 0.37. No scattering of phonons was calculated."]}, "run_times": {"this_calculation": ["RPBE relaxation in a fixed cell for the elastic constants, 2 runs (2 atoms, 256 k-points, 1 step): 2 s each on 4 vCPUs (Intel Xeon)."]}}